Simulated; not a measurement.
{"formula": "KTlZrBr6", "space_group": "P-31c", "property": "Bader charges", "method": {"name": "r²SCAN+rVV10, with Bader's analysis of the density", "program": "our DFT code", "known_error": "In our tests on over 100 crystals, our DFT code's and VASP's mean charges of an element differed by 0.01 e in the median, and by about 0.3 e at most, in perchlorates, where our DFT code's match a calculation with all the electrons."}, "notes": ["A Bader charge is not an oxidation state: in a salt it's usually smaller, and in an alloy it also counts how the atoms share the space.", "Our own script averages the atoms' charges, and gives any maximum of the density on a bond between two like atoms of a non-metal or metalloid to those atoms.", "The values leave out spin–orbit coupling.", "The remaining notes are on the crystal's structure and ground state.", "The gap of a halide in r²SCAN+rVV10 is typically 25 to 35% too narrow, by our tests."], "structure": {"cell": {"a": 7.843, "c": 12.191}, "sites": [["K", "2b", 0, 0, 0], ["Tl", "2c", "1/3", "2/3", 0.25], ["Zr", "2d", "2/3", "1/3", 0.25], ["Br", "12i", 0.0605, 0.3914, 0.6251]], "relaxed_in": "r²SCAN+rVV10", "starting_structure": "a calculated one from the Alexandria database"}, "values": {"mean_charges_e": {"K": 0.86, "Tl": 0.72, "Zr": 2.28, "Br": -0.64}, "mean_basin_volumes_Å3": {"K": 22.4, "Tl": 33.5, "Zr": 12.7, "Br": 41.0}}, "ground_state": {"method": "r²SCAN+rVV10", "program": "our DFT code", "energy_above_hull_meV_per_atom": 59, "magnetic_order": "none"}, "notes_on_the_results": {"notes": ["The basins leave out 3% of the cell, where the density is under 0.001 electrons per bohr³."]}, "run_times": {"this_property": ["Our DFT code, r²SCAN+rVV10 single point with Bader charges (18 atoms, 75 k-points): 16 s on 16 vCPUs (Intel Xeon)."]}}